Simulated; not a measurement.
{"formula": "V3W", "space_group": "P4/mmm", "property": "Bader charges", "method": {"name": "r²SCAN, with Bader's analysis of the density", "program": "our DFT code", "known_error": "In our tests on over 100 crystals, our DFT code's and VASP's mean charges of an element differed by 0.01 e in the median, and by about 0.3 e at most, in perchlorates, where our DFT code's match a calculation with all the electrons."}, "notes": ["Sites are numbered by element in the order of the structure's list, and are given only where an element's atoms differ by 0.05 e or more.", "A Bader charge is not an oxidation state: in a salt it's usually smaller, and in an alloy it also counts how the atoms share the space.", "Our own script averages the atoms' charges, and gives any maximum of the density on a bond between two like atoms of a non-metal or metalloid to those atoms.", "Electrons between the atoms, as in an electride, count as an atom's unless the density has a maximum there.", "The values leave out spin–orbit coupling.", "The remaining notes are on the crystal's structure and ground state.", "r²SCAN can give a metal moments that are too large, or that the real one lacks, and can choose the wrong order."], "structure": {"cell": {"a": 4.291, "c": 3.035}, "sites": [["V", "1a", 0, 0, 0], ["V", "2e", 0, 0.5, 0.5], ["W", "1c", 0.5, 0.5, 0]], "relaxed_in": "r²SCAN", "starting_structure": "a calculated one from the Alexandria database"}, "values": {"mean_charges_e": {"V": 0.41, "W": -1.24}, "charges_of_unlike_sites_e": {"V1": 0.33, "V2": 0.45}, "mean_basin_volumes_Å3": {"V": 11.8, "W": 20.4}}, "ground_state": {"method": "r²SCAN", "program": "our DFT code", "energy_above_hull_meV_per_atom": 7, "magnetic_order": "antiferromagnetic"}, "notes_on_the_results": {"notes": ["The remaining notes are on the crystal's structure and ground state.", "Another structure of this formula, one built by analogy with a form of V₃Mo, in space group Fm-3m, lies 6 meV per atom below the crystal."]}, "run_times": {"this_property": ["Our DFT code, r²SCAN single point with Bader charges (8 atoms, 2,016 k-points, spin-polarised): 47 s on 16 vCPUs (AMD EPYC)."]}}